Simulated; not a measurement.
{"molecule": "Hf(MeCp)", "what": "How (methylcyclopentadienyl)hafnium ionises, takes up an electron and breaks into ions, in the gas", "formula": "C6H7Hf", "ligands": {"MeCp": "methylcyclopentadienyl"}, "about": "Each species is calculated as one molecule in vacuum, in its lowest form found. Molecules are chosen to fill series, and some have never been made.", "series": ["The ions of M(MeCp), in the gas", "The ions of HfX, in the gas", "The ions of Hf(MeCp)(NMe2)ₙ, in the gas", "Ions by the loss of MeCp from M(MeCp), in the gas", "Ions by the loss of X from HfX, in the gas", "Ions by the loss of MeCp from Hf(MeCp)(NMe2)ₙ, in the gas"], "method": {"program": "PySCF 2.15.1, with density fitting. Our own code converges most of its orbitals, by direct minimisation, moves the atoms, and does some of its sums in a faster order.", "structures": "Relaxed in ωB97X-D3(BJ) and def2-TZVP (def2-SVP on C and H past 12 atoms), with core potentials beyond Kr, and with diffuse s and p functions for an anion. Differences of its forces gave the harmonic vibrations. Hirshfeld's charges and spins rest on spherical, spin-restricted Hartree–Fock atoms in their ground configurations, with fractional fillings.", "search": "A neutral's shapes, conformers and spins were searched with the learned potential OrbMol-v2, and then with DFT. Each ion was relaxed in its likely spins, first in def2-SVP, from the neutral's structure, from forms that the potential proposed and, with up to 8 atoms, from stretched and bent ones. It's the lowest form that any start reached, even if its bonds changed. Other isomers weren't searched for, and may lie lower.", "energies": "Differences of single points on those structures, with all electrons and scalar relativity (X2C), in x2c-TZVPPall with diffuse s, p and d functions (on H, x2c-TZVPall with a diffuse s). Each electronic state is the lowest found in ωB97X-D3(BJ), and the other methods start from it. Open shells are unrestricted, and so is a singlet where that was found to lower it. The main method is ωB97M-V, whose VV10 term is added after convergence, and B2GP-PLYP is a double hybrid. Each species has the spin that is lowest in ωB97M-V, unless all three other functionals put another lower. PBE0, and r²SCAN more so, tend to spread a hole or an extra electron too widely, which makes such ions too stable. An anion counts only if it holds its electron, in ωB97M-V and at its own structure, since the energy of one that doesn't depends on the basis.", "CCSD(T)": "On BHandHLYP's determinant of the same state, in x2c-QZVPPall with diffuse s to f functions (on H, x2c-TZVPPall with diffuse s and p). The empty orbitals are cut to the natural ones with fillings over about 10⁻⁴, and MP2 adds the rest. The valence is correlated, with the outer core of groups 1 to 12 and the filled d shell of groups 13 and 14. It isn't extrapolated to a complete basis.", "shared_terms": "Every method's value includes the same spin–orbit shift, from two-component X2C with Boettger's screening, in a split-valence basis, with 30% exact and 70% non-collinear Slater exchange, whose spin part is scaled where a transition metal's spin would otherwise change. In tests that scaling itself lowered a state by up to 0.14 eV (2% of an ionisation energy), and which states had it isn't recorded. The shift can also miss much of a degenerate level's lowering, which matters most in small radicals of heavy metals. Adiabatic values and thresholds are for 0 K, with the same unscaled zero-point energies. Vertical ones have none. An affinity is positive where the anion lies below the neutral.", "neutrals_whose_search_was_refined_in_PBE0-D3(BJ)_in_dft": ["MeCp"]}, "checks_against_measurements": ["On 24 measured vertical ionisation energies of transition metals' compounds (d⁰ and d¹⁰ halides and oxides, metallocenes and two carbonyls), ωB97M-V is off by a mean of 0.22 eV (2.3%), which passes the limit of 5% that was set beforehand, as do its trends. It had no case like this one, so this counts as unchecked.", "On 23 measured adiabatic ionisation energies of transition metals' compounds (small oxides, carbonyls, Cp compounds and three monofluorides), ωB97M-V is off by a mean of 0.22 eV (2.9%), which passes the limit of 5% that was set beforehand, as do its trends. It had no case like this one, so this counts as unchecked.", "On 36 measured adiabatic electron affinities of transition metals' compounds (mostly oxides and carbonyls, with only two halides), ωB97M-V is off by a mean of 0.20 eV (9.8%), which passes the limit of 12% that was set beforehand, as do its trends. It had no case like this one, so this counts as unchecked.", "On 14 measured vertical detachment energies (two thirds of them of metal halides' closed-shell anions), ωB97M-V is off by a mean of 0.13 eV (2.7%), but that is too few to judge. It gave no value for 1 more. Its mean signed error is -2.0%, and its largest is 0.22 eV. Its differences between related molecules are 17% off, and 5 of the 5 that are clearly not zero have the right sign. The other methods' mean errors are PBE0-D3(BJ) 11.1% on 14, r²SCAN-D4 15.0% on 14, B2GP-PLYP-D3(BJ) 5.4% on 14, CCSD(T) 1.2% on 14.", "On 16 measured thresholds of dissociative ionisation (of halomethanes, three hydrides and three carbonyls), ωB97M-V is off by a mean of 0.25 eV (2.1%), which passes the limit of 3% that was set beforehand, as do its trends. It had no case like this one, so this counts as unchecked.", "Vertical affinities and the other thresholds have no check of their own."], "check_of_the_search": "120 of these molecules, of up to 25 atoms, were drawn at random and calculated again from other starts, with twice the search. Of 63 main-group ones, 59 kept their ionisation energies and adiabatic affinity within 0.05 eV (about 0.5% of an ionisation energy), and in 1 a value changed by over 0.2 eV or only one search found the ion. Of 57 with a transition metal, 54 kept their ionisation energies and adiabatic affinity within 0.05 eV (about 0.5% of an ionisation energy), and in none a value changed by over 0.2 eV or only one search found the ion.", "check_in_a_second_code": "Psi4 1.11 repeated ωB97M-V's single points for 56 small molecules drawn at random, from its own first guess and with no search for the electronic state. Of 99 adiabatic ionisation energies and affinities, 88 agree within 0.02 eV (about 0.2% of an ionisation energy, or 1% of an affinity), and 9 differ by over 0.1 eV. In 8 of those Psi4's total energies are the higher, as they would be if it stopped in a higher state. The median difference is 0.3 meV. ", "doubts": ["One determinant may give only part of the spin–orbit lowering of the free Hf, so thresholds that produce it may be too high.", "One determinant may give only part of the spin–orbit lowering of the free Hf⁺, so thresholds that produce it may be too high.", "Some of these results are doubtful; see the notes after them."], "ionisation": {"vertical_ionisation_energy": {"eV": {"ωB97M-V": 5.91, "PBE0-D3(BJ)": 5.85, "r²SCAN-D4": 5.84, "B2GP-PLYP-D3(BJ)": 5.86, "CCSD(T)": 6.09}, "agreement": "They agree on its sign, and span 0.25 eV (4% of ωB97M-V's).", "of_which_eV": {"spin–orbit": 0.09}}, "adiabatic_ionisation_energy": {"eV": {"ωB97M-V": 5.87, "PBE0-D3(BJ)": 5.79, "r²SCAN-D4": 5.78, "B2GP-PLYP-D3(BJ)": 5.83, "CCSD(T)": 6.07}, "agreement": "They agree on its sign, and span 0.29 eV (5% of ωB97M-V's).", "of_which_eV": {"zero-point": 0.02, "spin–orbit": 0.06}}, "the_ion's_relaxation_from_the_neutral's_structure_in_ωB97M-V_eV": -0.04, "the_orbital_that_is_emptied_in_ωB97M-V": {"percent_on": {"Hf 5d": 70, "Hf 6s": 14, "C 2p": 8, "beyond the free atoms' filled and partly filled shells": 7}, "rms_radius_Å": 1.6, "note": "One of the two states is a broken-symmetry singlet, which can make this orbital too local.", "without_that_electron_it_is_a": "singlet"}}, "attachment": {"vertical_electron_affinity": {"eV": {"ωB97M-V": 0.11, "PBE0-D3(BJ)": 0.35, "r²SCAN-D4": 0.4, "B2GP-PLYP-D3(BJ)": 0.16, "CCSD(T)": 0.27}, "agreement": "They agree on its sign, and span 0.29 eV (264% of ωB97M-V's).", "of_which_eV": {"spin–orbit": -0.07}}, "adiabatic_electron_affinity": {"eV": {"ωB97M-V": 0.2, "PBE0-D3(BJ)": 0.46, "r²SCAN-D4": 0.51, "B2GP-PLYP-D3(BJ)": 0.28, "CCSD(T)": 0.37}, "agreement": "They agree on its sign, and span 0.31 eV (155% of ωB97M-V's).", "of_which_eV": {"zero-point": 0.06, "spin–orbit": -0.06}}, "anion's_vertical_detachment_energy": {"eV": {"ωB97M-V": 0.2, "PBE0-D3(BJ)": 0.45, "r²SCAN-D4": 0.48, "B2GP-PLYP-D3(BJ)": 0.27, "CCSD(T)": 0.36}, "agreement": "They agree on its sign, and span 0.28 eV (140% of ωB97M-V's).", "of_which_eV": {"spin–orbit": -0.11}}, "the_ion's_relaxation_from_the_neutral's_structure_in_ωB97M-V_eV": -0.03, "the_extra_electron's_orbital_in_the_relaxed_anion_in_ωB97M-V": {"percent_on": {"Hf 5d": 78, "C 2p": 16, "beyond the free atoms' filled and partly filled shells": 4}, "rms_radius_Å": 1.9, "without_that_electron_it_is_a": "doublet"}}, "breaking": {"a_threshold_is": "The least energy that an electron has to bring, for two parts at rest in their lowest forms. An ion can appear later than that, since no barrier or rate of breaking is calculated, and attachment happens only at the molecule's resonances, which aren't calculated either. A negative threshold means that the step gives out energy. To break a bond into neutrals or an ion pair, an electron usually has to excite the molecule first, which can take several eV more than the energy given. Only the breaks that are listed were calculated, and another, such as one within a ligand or the loss of H2 or HX, may need less.", "breaks": [{"parts": [{"species": "Hf", "name": "hafnium atom", "spins": {"Hf": "triplet", "Hf⁺": "doublet"}, "in_ωB97M-V_eV": {"adiabatic ionisation energy": 6.46}, "notes": ["No form of Hf⁻ was found that holds its electron and lies less than 1 eV above Hf, in ωB97X-D3(BJ) and without zero-point energy."]}, {"species": "MeCp", "name": "methylcyclopentadienyl radical", "spins": {"MeCp": "doublet", "MeCp⁺": "triplet", "MeCp⁻": "singlet"}, "in_ωB97M-V_eV": {"adiabatic ionisation energy": 8.0, "adiabatic electron affinity": 1.6}}], "thresholds": [{"bond dissociation energy at 0 K": "Hf(MeCp) → Hf + MeCp", "eV": {"ωB97M-V": 4.14, "PBE0-D3(BJ)": 4.21, "r²SCAN-D4": 4.19, "B2GP-PLYP-D3(BJ)": 4.27, "CCSD(T)": 4.34}, "agreement": "They agree on its sign, and span 0.20 eV (5% of ωB97M-V's).", "of_which_eV": {"zero-point": -0.11, "spin–orbit": 0.0}}, {"dissociative ionisation": "e⁻ + Hf(MeCp) → Hf⁺ + MeCp + 2 e⁻", "eV": {"ωB97M-V": 10.6, "PBE0-D3(BJ)": 10.79, "r²SCAN-D4": 10.74, "B2GP-PLYP-D3(BJ)": 10.77, "CCSD(T)": 10.77}, "agreement": "They agree on its sign, and span 0.19 eV (2% of ωB97M-V's).", "of_which_eV": {"zero-point": -0.11, "spin–orbit": -0.19}, "dissociation_energy_of_Hf(MeCp)⁺_into_these_in_ωB97M-V_eV": 4.73}, {"dissociative ionisation": "e⁻ + Hf(MeCp) → Hf + MeCp⁺ + 2 e⁻", "eV": {"ωB97M-V": 12.14, "PBE0-D3(BJ)": 12.11, "r²SCAN-D4": 12.04, "B2GP-PLYP-D3(BJ)": 12.15, "CCSD(T)": 12.42}, "agreement": "They agree on its sign, and span 0.38 eV (3% of ωB97M-V's).", "of_which_eV": {"zero-point": -0.08, "spin–orbit": 0.0}, "dissociation_energy_of_Hf(MeCp)⁺_into_these_in_ωB97M-V_eV": 6.27}, {"dissociative attachment": "e⁻ + Hf(MeCp) → Hf + MeCp⁻", "eV": {"ωB97M-V": 2.54, "PBE0-D3(BJ)": 2.67, "r²SCAN-D4": 2.69, "B2GP-PLYP-D3(BJ)": 2.62, "CCSD(T)": 2.68}, "agreement": "They agree on its sign, and span 0.15 eV (6% of ωB97M-V's).", "of_which_eV": {"zero-point": -0.13, "spin–orbit": 0.0}, "dissociation_energy_of_Hf(MeCp)⁻_into_these_in_ωB97M-V_eV": 2.75}, {"ion pair": "e⁻ + Hf(MeCp) → Hf⁺ + MeCp⁻ + e⁻", "eV": {"ωB97M-V": 9.0, "PBE0-D3(BJ)": 9.24, "r²SCAN-D4": 9.24, "B2GP-PLYP-D3(BJ)": 9.11, "CCSD(T)": 9.12}, "agreement": "They agree on its sign, and span 0.24 eV (3% of ωB97M-V's).", "of_which_eV": {"zero-point": -0.13, "spin–orbit": -0.19}}]}], "notes": ["In ωB97M-V the lowest dissociative ionisation here is e⁻ + Hf(MeCp) → Hf⁺ + MeCp + 2 e⁻, at 10.60 eV. It's the lowest in the other methods too."]}, "structures": [{"species": "Hf(MeCp)", "spin": "doublet", "⟨S²⟩_in_ωB97M-V": 0.8, "spins_relaxed": ["doublet", "quartet"], "starts_relaxed": {"by the learned potential": 50, "by DFT": 2}, "in_ωB97X-D3(BJ)": {"parts": [{"part": "Hf", "count": 1, "Hirshfeld_charge_e": 0.08, "Hirshfeld_spin": 0.82}, {"part": "MeCp", "count": 1, "distances_Å": {"Hf–C": [2.421, 2.422, 2.478, 2.48, 2.534]}, "Hirshfeld_charge_e": -0.08, "Hirshfeld_spin": 0.18}], "zero_point_energy_eV": 3.04, "atoms_Å": "Hf 0.000 0.000 0.000; C 1.960 1.423 -0.531; C 0.887 2.338 -0.411; C 0.327 3.198 -1.507; C 0.411 2.263 0.920; C 1.202 1.319 1.635; C 2.168 0.795 0.730; H 2.524 1.232 -1.446; H -0.750 3.376 -1.362; H 0.470 2.731 -2.492; H 0.832 4.178 -1.521; H -0.428 2.834 1.321; H 1.101 1.065 2.690; H 2.943 0.065 0.962"}}, {"species": "Hf(MeCp)⁺", "spin": "singlet", "⟨S²⟩_in_ωB97M-V": 0.6, "spins_relaxed": ["singlet", "triplet"], "electronic_energies_of_other_low_spins_over_this_one_eV": {"triplet": {"ωB97M-V": 0.15, "PBE0-D3(BJ)": -0.03, "r²SCAN-D4": -0.07, "B2GP-PLYP-D3(BJ)": 0.04}}, "starts_relaxed": {"by the learned potential": 28, "by DFT": 4}, "in_ωB97X-D3(BJ)": {"parts": [{"part": "Hf", "count": 1, "Hirshfeld_charge_e": 0.74, "Hirshfeld_spin": 0.0}, {"part": "MeCp", "count": 1, "distances_Å": {"Hf–C": [2.394, 2.395, 2.413, 2.414, 2.451]}, "Hirshfeld_charge_e": 0.26, "Hirshfeld_spin": 0.0}], "zero_point_energy_eV": 3.062, "atoms_Å": "Hf 0.000 0.000 0.000; C -1.843 -1.272 0.901; C -0.857 -2.231 0.546; C -0.989 -3.300 -0.498; C 0.283 -1.976 1.354; C -0.007 -0.887 2.223; C -1.327 -0.450 1.942; H -2.834 -1.189 0.451; H -1.685 -3.004 -1.296; H -1.390 -4.215 -0.031; H -0.017 -3.556 -0.943; H 1.222 -2.533 1.315; H 0.666 -0.468 2.973; H -1.855 0.367 2.436"}}, {"species": "Hf(MeCp)⁻", "spin": "triplet", "⟨S²⟩_in_ωB97M-V": 2.06, "spins_relaxed": ["singlet", "triplet", "quintet"], "electronic_energies_of_other_low_spins_over_this_one_eV": {"singlet": {"ωB97M-V": 0.11, "PBE0-D3(BJ)": 0.26, "r²SCAN-D4": 0.32, "B2GP-PLYP-D3(BJ)": 0.02}}, "starts_relaxed": {"by the learned potential": 42, "by DFT": 6}, "in_ωB97X-D3(BJ)": {"parts": [{"part": "Hf", "count": 1, "Hirshfeld_charge_e": -0.39, "Hirshfeld_spin": 1.41}, {"part": "MeCp", "count": 1, "distances_Å": {"Hf–C": [2.42, 2.43, 2.43, 2.434, 2.434]}, "Hirshfeld_charge_e": -0.61, "Hirshfeld_spin": 0.59}], "zero_point_energy_eV": 2.981, "atoms_Å": "Hf 0.000 0.000 0.000; C 1.965 1.354 -0.462; C 0.846 2.240 -0.352; C 0.320 3.141 -1.433; C 0.379 2.182 1.000; C 1.193 1.248 1.716; C 2.174 0.735 0.812; H 2.555 1.188 -1.364; H -0.759 3.324 -1.303; H 0.461 2.687 -2.427; H 0.833 4.122 -1.432; H -0.452 2.758 1.408; H 1.088 0.978 2.767; H 2.946 0.004 1.052"}}], "notes_on_the_results": {"doubts": ["In the reference determinant of CCSD(T), Hf(MeCp) is a mixture of spins (⟨S²⟩ is 0.96, against 0.75 for a pure doublet), which makes CCSD(T) and B2GP-PLYP-D3(BJ) less sure.", "The methods disagree on the spin of Hf(MeCp)⁺: the triplet is lower in PBE0-D3(BJ) and r²SCAN-D4, by up to 0.07 eV. The relaxed Hf(MeCp)⁺ is taken as the singlet in every method.", "In ωB97M-V, Hf(MeCp)⁺ is a mixture of spins (⟨S²⟩ is 0.60, against 0.00 for a pure singlet), and no energy is corrected for that.", "The singlet of Hf(MeCp)⁻ lies too close to its triplet to be sure of its spin.", "In the reference determinant of CCSD(T), Hf(MeCp)⁻ is a mixture of spins (⟨S²⟩ is 2.21, against 2.00 for a pure triplet), which makes CCSD(T) and B2GP-PLYP-D3(BJ) less sure.", "In ωB97M-V, Hf⁺ is a mixture of spins (⟨S²⟩ is 0.91, against 0.75 for a pure doublet), and no energy is corrected for that.", "The methods disagree on the spin of MeCp⁺: the singlet is lower in ωB97M-V, by up to 0.04 eV. The relaxed MeCp⁺ is taken as the triplet in every method.", "In ωB97M-V, Hf(MeCp)⁺ at the neutral's structure is a mixture of spins (⟨S²⟩ is 0.56, against 0.00 for a pure singlet), and no energy is corrected for that.", "In the reference determinant of CCSD(T), Hf(MeCp)⁻ at the neutral's structure is a mixture of spins (⟨S²⟩ is 2.20, against 2.00 for a pure triplet), which makes CCSD(T) and B2GP-PLYP-D3(BJ) less sure.", "In the reference determinant of CCSD(T), Hf(MeCp) at the anion's structure is a mixture of spins (⟨S²⟩ is 0.98, against 0.75 for a pure doublet), which makes CCSD(T) and B2GP-PLYP-D3(BJ) less sure.", "Hf(MeCp)⁻ holds its electron so weakly that more diffuse functions might bind it markedly more."]}, "run_times": ["search over shapes, conformers and spins, with the learned potential OrbMol-v2 (14 atoms): 35 s on 4 vCPUs (Intel Xeon).", "ωB97X-D3(BJ) relaxations of a neutral species, with its vibrations, and its single points in four functionals and with spin–orbit coupling, and its ions at that structure, its Hartree–Fock orbitals and its dipole in small fields, in PySCF (14 atoms): 1,858 s on 8 vCPUs (Intel Xeon).", "CCSD(T) in a quadruple-zeta basis, in PySCF, 6 runs (14 atoms): 3,381 to 6,761 s each on 16 vCPUs (AMD EPYC, Intel Xeon).", "search over the ions' shapes, conformers and spins, with the learned potential OrbMol-v2, 2 runs (13 to 14 atoms): 44 to 146 s each on 4 vCPUs (AMD EPYC).", "ωB97X-D3(BJ) relaxations of a cation, with its vibrations, and its single points in four functionals and with spin–orbit coupling, in PySCF (14 atoms): 978 s on 8 vCPUs (AMD EPYC).", "ωB97X-D3(BJ) relaxations of an anion, with its vibrations, and its single points in four functionals and with spin–orbit coupling, in PySCF (14 atoms): 1,676 s on 8 vCPUs (AMD EPYC).", "ωB97X-D3(BJ) relaxations of a neutral species, with its vibrations, and its single points in four functionals and with spin–orbit coupling, and its ions at that structure, its Hartree–Fock orbitals and its dipole in small fields, in PySCF, 2 runs (1 to 13 atoms): 173 to 669 s each on 4 vCPUs (AMD EPYC).", "CCSD(T) in a quadruple-zeta basis, in PySCF, 2 runs (1 atoms): 49 to 58 s each on 4 vCPUs (AMD EPYC).", "ωB97X-D3(BJ) relaxations of a cation, with its vibrations, and its single points in four functionals and with spin–orbit coupling, in PySCF, 2 runs (1 to 13 atoms): 96 to 481 s each on 4 vCPUs (AMD EPYC).", "ωB97X-D3(BJ) relaxations of an anion, in PySCF (1 atoms): 20 s on 4 vCPUs (AMD EPYC).", "CCSD(T) in a quadruple-zeta basis, in PySCF, 6 runs (13 atoms): 183 to 767 s each on 8 vCPUs (AMD EPYC).", "ωB97X-D3(BJ) relaxations of an anion, with its vibrations, and its single points in four functionals and with spin–orbit coupling, in PySCF (13 atoms): 534 s on 4 vCPUs (AMD EPYC).", "a repeat of two charges' ωB97M-V single points, for the orbital between them, in PySCF (14 atoms): 182 s on 8 vCPUs (Intel Xeon)."]}